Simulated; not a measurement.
{"property": "core-level binding energies and their shifts (XPS)", "surface": "bare Ru(0001)", "species": "AlHMe2 (hydridodimethylaluminium), adsorbed whole. Its Al is bonded to 3 Ru of the surface; 1 of its H is bonded to 1 Ru of the surface; 2 of its C are each bonded to 1 Ru of the surface.", "structure_from": "r²SCAN+rVV10 in our DFT code relaxed it, after a search with a learned potential. It's the lowest structure found in which the adsorbate stays whole, but the search also met a lower product of a reaction. In that functional it lies at -2.99 eV from the clean slab and the free adsorbate.", "series": ["Core levels after adsorption of compounds of Al on bare Ru(0001), changing the ligands", "Core levels after adsorption of AlHMe2 on the close-packed faces of bare metals, changing the metal", "Core levels after adsorption of AlHMe2 on the metals, nitrides and oxides that meet in selective deposition, changing the surface", "Core levels after adsorption of AlHMe2 on Ru(0001), changing how the surface is ended"], "slab": "The slab was cut from the bulk crystal, with 4 atomic layers. The lowest 2 are held at the bulk's places. Here its cell has 64 Ru, Al, 7 H and 2 C in all, on 1.01 nm², which makes 0.99 of the added species per nm².", "definition": "A binding energy is the energy that takes one electron out of that atom's core shell, with the other electrons relaxed and the nuclei held, as in the main line of an X-ray photoelectron spectrum (XPS). It counts from the Fermi level. For a shift from a gas, the clean face's work function is added. A shift is this line less the other, so that a positive one is a higher binding energy. Its initial-state part is the change in the depth of the shell's Kohn–Sham level without a hole, and its final-state part is the rest, which is negative where the hole is better screened. Satellites, multiplets and vibrations are left out.", "method": "Plane-wave PAW DFT in VASP 6.6.1, in r²SCAN, RPBE and PBEsol, all on that one structure, with a cutoff of 450 eV, real-space projectors, Gaussian smearing of 0.15 eV, a shifted 3×3 mesh, and the Coulomb kernel cut off across the vacuum. The PAW files are Ru, Al_GW, H and C. Each energy is the difference of two self-consistent total energies, with and without the hole (ΔSCF). The hole is spherical and has no spin, and the rest of the core is frozen. The runs have no spin. The electron goes to the Fermi level. Our own classical correction, for a charge and its mirror image with the calculated dipole, takes out the repulsion of the hole's periodic images. Charges are Bader's, from critic2, and count the hole's own. They're only a rough guide to a shift, since a hole makes its atom's basin swell, and the border between two atoms of one element moves easily. So a species' gain of Bader electrons overstates what the hole draws from the slab, most of all where its atom is bonded to the surface. A bond here is a distance within about 0.4 Å of the sum of two covalent radii. For H that is 0.3 Å, but one of the species' that bridges to the surface stays bonded until it's about a fifth further off than in the free molecule.", "scale": "The calculation gives only differences, so each functional is made to match one measured line of each element, which no shift depends on: Al 2p3/2 at 72.7 eV from the Fermi level in aluminium (as given by Preobrajenski et al., 2021); C 1s at 290.84 eV in CH4 gas (as given by Wang and Chong, 2025); Ru 3d5/2 at 280 eV from the Fermi level in ruthenium (as given by the X-Ray Data Booklet).", "known_errors": "Our lab check was on faces of metals, clean and with atoms or small molecules. r²SCAN missed 19 measured shifts of the substrate's own top atoms by 0.07 eV on average, or 20% of their mean size (RPBE by 0.06 eV and PBEsol by 0.06 eV), and by 0.1 at most, and had the right sign in 15 of the 15 of 0.2 eV or more. It missed 34 binding energies by 0.20 eV on average, or 0.05% (RPBE by 0.26 eV and PBEsol by 0.27 eV), and by 0.7 at most. In a change of those from one species or surface to another it missed by 0.29 eV, or 23% of the changes' mean size. That met our own marks. It had no case like this one, with such a species on this sort of substrate, so these values' errors may be larger. The scale of Al is set in a metallic crystal, and carries over to other materials less well. On such scales r²SCAN's binding energies of gases were off from measurements by -0.1 to +0.1 eV for Sn, -1.2 to -0.3 eV for Ti, -1.1 to -0.3 eV for Cr, +0.3 to +0.4 eV for Fe and +0.2 to +0.9 eV for Co (at most 0.3%), and no other element was tested. A distance between such a line and another element's has that error too, and shifts between like compounds should be surer. On the molecules by which we chose the PAW files, r²SCAN's shifts differed on average from those of all-electron PySCF, whose whole core relaxes, by 0.15 eV for Al (6%; 6 molecules; 0.09 eV in the final-state part alone), 0.05 eV for C (1%; 10 molecules; 0.03 eV in the final-state part alone) and 0.34 eV for Ru (5%; 3 molecules; 0.07 eV in the final-state part alone). In tests on Al, Cu or Ru, a line moved by 0.02 eV on average and 0.07 at most with the holes twice as far apart, at the same coverage (6 holes, in PBEsol); by 0.01 eV on average and 0.02 at most with a finer k-mesh (6 holes, in PBEsol); by 0.04 eV on average and 0.14 at most with a cutoff of 600 eV and exact projectors (6 holes, in r²SCAN). At the top of a tall species the holes' distance moved one by 0.11 eV. No thicker slab of a metal was tested. No shift of a surface species from a free molecule was checked against measurements, and such a one also has the error of the face's vacuum level. The lines are for this coverage, and include the field of the species in the other cells. In three PBEsol tests outside metals, a quarter of the coverage moved a line by 0.14 to 0.37 eV, or 14 to 27% of the species' change to the vacuum level. A line also depends on its structure: bonds 0.02 Å shorter moved one molecule's Hf 4f by 0.22 eV.", "substrate": {"about": "Its own lines are of a hole in a supercell of 96 atoms of the bulk crystal, at the slab's calculated lattice. The scales' crystals have lattices of their own, so even a pure metal's line can differ a little from the one that sets its scale.", "binding_energy_eV": {"Ru 3d5/2": {"r²SCAN": 279.99, "RPBE": 280.0, "PBEsol": 279.99}}, "clean_face's_work_function_eV": {"r²SCAN": 5.05, "RPBE": 4.87, "PBEsol": 5.17}, "work_function_with_the_species_in_r²SCAN_eV": 4.25}, "lines": [{"line": "Al 2p3/2", "atom": "Al1", "which_is": "Al in AlHMe2, bonded to H and 2 C, and to 3 Ru of the surface", "atoms_like_it_with_itself": 1, "bond_lengths_ang": {"H": [1.83], "C": [1.99, 1.99], "surface Ru": [2.47, 2.52, 2.52]}, "height_over_the_clean_face's_outermost_heavy_atom_ang": 1.9, "binding_energy_eV": {"r²SCAN": 72.4, "RPBE": 72.42, "PBEsol": 72.36}, "shifts": [{"from": "free AlHMe2's Al bonded to H and 2 C", "eV": {"r²SCAN": -2.35, "RPBE": -2.47, "PBEsol": -2.24}, "initial-state_part_in_r²SCAN_eV": 1.01, "final-state_part_in_r²SCAN_eV": -3.36}], "in_r²SCAN": {"bader_charge_without_and_with_the_hole_e": [2.2, 1.6], "species'_gain_of_bader_electrons_with_the_hole": 1.21, "correction_for_the_hole's_images_already_included_eV": 0.0}}, {"line": "C 1s", "atom": "C2", "which_is": "C in AlHMe2, bonded to 3 H and Al, and to Ru of the surface", "atoms_like_it_with_itself": 2, "bond_lengths_ang": {"H": [1.09, 1.09, 1.11], "Al": [1.99], "surface Ru": [2.59]}, "height_over_the_clean_face's_outermost_heavy_atom_ang": 2.6, "binding_energy_eV": {"r²SCAN": 283.35, "RPBE": 283.39, "PBEsol": 283.4}, "shifts": [{"from": "free AlHMe2's C bonded to 3 H and Al", "eV": {"r²SCAN": -1.25, "RPBE": -1.39, "PBEsol": -1.17}, "initial-state_part_in_r²SCAN_eV": 1.66, "final-state_part_in_r²SCAN_eV": -2.91}], "in_r²SCAN": {"bader_charge_without_and_with_the_hole_e": [-0.73, -1.39], "species'_gain_of_bader_electrons_with_the_hole": 0.53, "correction_for_the_hole's_images_already_included_eV": -0.03}}, {"line": "Ru 3d5/2", "atom": "Ru3", "which_is": "surface Ru bonded to 9 Ru, and to Al and C of the species", "atoms_like_it_with_itself": 2, "bond_lengths_ang": {"Ru": "2.61 to 2.86", "species Al": [2.52], "species C": [2.59]}, "height_over_the_clean_face's_outermost_heavy_atom_ang": 0.1, "binding_energy_eV": {"r²SCAN": 279.69, "RPBE": 279.69, "PBEsol": 279.72}, "shifts": [{"from": "the substrate's own line", "eV": {"r²SCAN": -0.31, "RPBE": -0.3, "PBEsol": -0.28}, "initial-state_part_in_r²SCAN_eV": -0.28, "final-state_part_in_r²SCAN_eV": -0.03}], "in_r²SCAN": {"bader_charge_without_and_with_the_hole_e": [-0.15, -0.38], "correction_for_the_hole's_images_already_included_eV": 0.0}}, {"line": "Ru 3d5/2", "atom": "Ru4", "which_is": "surface Ru bonded to H and 9 Ru, and to Al of the species", "atoms_like_it_with_itself": 1, "bond_lengths_ang": {"H": [1.71], "Ru": "2.61 to 2.86", "species Al": [2.47]}, "height_over_the_clean_face's_outermost_heavy_atom_ang": 0.1, "binding_energy_eV": {"r²SCAN": 279.75, "RPBE": 279.75, "PBEsol": 279.74}, "shifts": [{"from": "the substrate's own line", "eV": {"r²SCAN": -0.25, "RPBE": -0.25, "PBEsol": -0.26}, "initial-state_part_in_r²SCAN_eV": -0.31, "final-state_part_in_r²SCAN_eV": 0.06}], "in_r²SCAN": {"bader_charge_without_and_with_the_hole_e": [-0.24, -0.49], "correction_for_the_hole's_images_already_included_eV": 0.0}}], "agreement_of_the_functionals": {"shifts_whose_sign_they_agree_on": 4, "shifts_whose_sign_they_disagree_on": 0, "their_mean_span": "0.12 eV, or 12% of the shifts' mean size"}, "clean_face's_top_atoms'_binding_energies_in_r²SCAN_eV": ["Ru bonded to 9 Ru, 0.0 Å deep: 279.65", "Ru bonded to 12 Ru, 2.0 Å deep: 280.16"], "structure": {"about": "In Å, with z along the outward normal. The atoms with lines are numbered, and the rest of the species and the slab's nearest atoms follow.", "cell_ang": [[10.788, 0.0, 0.0], [-5.394, 9.343, 0.0], [0.0, 0.0, 20.0]], "atoms": ["Al1 0.00 0.00 0.00", "C2 -1.70 -0.77 0.70", "Ru3 -1.43 -0.88 -1.88", "Ru4 0.00 1.59 -1.89", "H 0.00 1.82 -0.19", "C 1.70 -0.77 0.69", "H 2.48 -1.27 0.06", "H 1.40 -1.55 1.39", "H 2.25 0.03 1.20", "H -1.39 -1.54 1.41", "H -2.25 0.03 1.20", "H -2.48 -1.27 0.08", "Ru 1.43 -0.88 -1.88", "Ru -1.35 2.28 -4.02", "Ru -1.34 -2.39 -4.00", "Ru -2.69 -0.05 -4.01", "Ru 1.36 2.28 -4.02", "Ru -6.71 -0.83 -1.97", "Ru -1.36 3.85 -1.96", "Ru 1.36 3.85 -1.96", "Ru -4.07 -0.83 -1.97", "Ru -2.71 -3.20 -1.97", "Ru 0.00 -0.07 -3.98", "Ru 2.73 1.53 -1.97", "Ru 0.00 -3.20 -1.96", "Ru -2.73 1.53 -1.97", "Ru -2.69 6.14 -1.97"]}, "run_times": ["the ground state of a slab in VASP, in PBEsol and then RPBE and then r²SCAN (74 atoms): 1,054 s on 16 vCPUs (Intel Xeon).", "a core hole of a slab in VASP, in PBEsol and then RPBE and then r²SCAN, 4 runs (74 atoms): 1,080 to 1,689 s each on 16 vCPUs (AMD EPYC, Intel Xeon)."]}